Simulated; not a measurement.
{"formula": "Co(IO3)2·4H2O", "space_group": "P2_1/c", "property": "relaxed structure and formation energy", "method": {"name": "r²SCAN+rVV10", "program": "dft", "known_error": "On molecular and organic crystals with hydrogen in our tests, none with a Hubbard U, it put 14 formation energies 0.1 eV per atom below their measured enthalpies, and made volumes 5% too small, on average. Its competing phases and elements may have used any of our builds. Put on one zero, their energies agreed within 0.13 meV per atom in nine of ten, but about one magnetic run in fifty ended in another state."}, "notes": ["A learned potential took the relaxation's first steps, and DFT finished it. No distortion of lower symmetry was looked for, except any that an order of spins or orbitals brings, so the crystal may be unstable against one.", "The values with spin–orbit coupling rest on a further run, with no atom moved and the spins started along c. All the others leave it out.", "The hull is built from a list of measured and predicted phases of these elements, in the same method. Most of those were relaxed by a learned potential and then loosely by DFT, which in a few left the potential's cell as it was.", "In our tests the cohesive energies of 22 transition metals missed by 0.4 eV per atom on average, and a compound carries its elements' errors in proportion.", "The formation energy leaves out zero-point energy, which matters with so much hydrogen.", "The cohesive energy is relative to free atoms, and not to free molecules.", "A label such as H1 counts that element's sites, in the structure's order.", "Without a U, the gap in r²SCAN+rVV10 of a compound with moments on an open d shell can be several times too narrow.", "r²SCAN+rVV10 can choose the wrong magnetic order, or give one to a crystal that really has none."], "caution": "Some of these results are doubtful; see the notes after them.", "structure": {"cell": {"a": 8.325, "b": 6.277, "c": 8.364, "beta": 99.62}, "sites": [["Co", "2a", 0, 0, 0], ["H", "4e", 0.01, 0.1172, 0.3113], ["H", "4e", 0.1598, 0.5101, 0.261], ["H", "4e", 0.2684, 0.613, 0.728], ["H", "4e", 0.2799, 0.7198, 0.5568], ["I", "4e", 0.3399, 0.1854, 0.5339], ["O", "4e", 0.0659, 0.5866, 0.2898], ["O", "4e", 0.1186, 0.2131, 0.4816], ["O", "4e", 0.2412, 0.5937, 0.6099], ["O", "4e", 0.3447, 0.5789, 0.9415], ["O", "4e", 0.3492, 0.1073, 0.744]], "relaxed_in": "r²SCAN+rVV10", "before_relaxation": {"source": "a measured one from the Crystallography Open Database", "space_group": "P2_1/c", "cell": {"a": 8.368, "b": 6.562, "c": 8.502, "beta": 100.12}, "sites": [["Co", "2a", 0, 0, 0], ["H", "4e", 0.0099, 0.1163, 0.3088], ["H", "4e", 0.1544, 0.5047, 0.2595], ["H", "4e", 0.2668, 0.6133, 0.7223], ["H", "4e", 0.2757, 0.7217, 0.5578], ["I", "4e", 0.3367, 0.1808, 0.5328], ["O", "4e", 0.0631, 0.5785, 0.2884], ["O", "4e", 0.1185, 0.2201, 0.4813], ["O", "4e", 0.2391, 0.5998, 0.6073], ["O", "4e", 0.3394, 0.5701, 0.9433], ["O", "4e", 0.3473, 0.1149, 0.7394]]}}, "values": {"formation_energy_eV_per_atom": -0.86, "energy_above_hull_meV_per_atom": 10, "cohesive_energy_eV_per_atom": 3.48, "band_gap_eV": 1.95, "gap_is_direct": false, "least_direct_gap_eV": 1.97, "density_g_per_cm3": 3.71, "volume_Å3_per_atom": 10.26, "magnetic_order": "ferromagnetic", "kind_of_order_is_decided_in_this_method": false, "net_moment_μB_per_formula_unit": 3.0, "formation_energy_with_spin_orbit_eV_per_atom": -0.854, "band_gap_with_spin_orbit_eV": 1.94, "dimensions_of_bonding": 0, "is_polar": false, "nearest_neighbours_Å": {"H–O": 0.98, "I–O": 1.81, "Co–O": 2.0}, "neighbours": {"Co": "6 O (2 at 2.00, 2 at 2.07 and 2 at 2.15 Å) [CoO₆ octahedron, angles 81 to 99°]", "H1 and H4": "1 O at 0.99 Å, facing 1 O at 1.67 to 1.73 Å (O–H···O 169 to 173°)", "H2 and H3": "1 O at 0.98 Å, facing 1 O at 1.77 to 1.81 Å (O–H···O 164 to 169°)", "I": "3 O (1 at 1.81 and 2 at 1.83 Å) [IO₃ trigonal pyramid]", "O1 and O3": "2 H at 0.98 to 0.99 Å (108° apart) and 1 Co at 2.00 to 2.15 Å", "O2": "1 H at 1.67 Å (bonded to another atom), 1 I at 1.83 Å and 1 Co at 2.07 Å (I–O–Co 123°)", "O4 and O5": "1 H at 1.73 to 1.77 Å (bonded to another atom) and 1 I at 1.81 to 1.83 Å"}, "lowest_mixture_of_other_formulas": [{"formula": "H2O", "space_group": "R-3", "share_of_atoms": 0.543, "formation_energy_eV_per_atom": -1.067, "structure_is_from": "the Materials Project"}, {"formula": "Co(IO3)3", "space_group": "P6_3", "share_of_atoms": 0.371, "formation_energy_eV_per_atom": -0.519, "structure_is_by_analogy": true}, {"formula": "CoO2H", "space_group": "R-3m", "share_of_atoms": 0.076, "formation_energy_eV_per_atom": -1.287, "structure_is_from": "the Materials Project"}, {"formula": "I2", "share_of_atoms": 0.009}], "energy_above_that_mixture_meV_per_atom": 10}, "measured": ["Measured at an unlisted temperature: a = 8.368 Å, b = 6.562 Å, c = 8.502 Å and β = 100.12° (Nagel et al., Bulletin of the Polish Academy of Sciences, Chemistry 50, 51, 2002; COD 1535834). The relaxed volume is 6.2% smaller. In the measured cell, the relaxed fractional coordinates put every atom within 0.08 Å of its measured place.", "Measured: density 3.46 g/cm³.", "Measured on Co(IO3)2(H2O)4 (phase not stated): formation enthalpy -1682 kJ/mol (298 K).", "Measured: volume 10.94 Å³/atom (diffraction)."], "notes_on_the_results": {"notes": ["The lowest orders that were compared lie within 1 meV per magnetic atom of each other, so in this method the crystal would order only below about 10 K, if at all, unless other pairs of spins couple more strongly.", "Its volume ends 6% smaller than in the measured structure from which it began. The calculation leaves out thermal and zero-point expansion.", "Through its 6 O, Co shares corners with 2 I. Through its 3 O, I shares a corner with 1 Co.", "The strongest bonds, judged by their lengths, form separate CoH₈I₂O₁₀ groups, and the shortest contact between those is H–O at 1.67 Å. Between atoms other than H it is O–O at 2.64 Å.", "The formation energy is relative to ferromagnetic fcc Co (lower in r²SCAN+rVV10 than its usual form), H₂ molecules, solid I₂ and O₂ molecules.", "Learned potentials relaxed some other structures of this formula and put them higher, and DFT didn't calculate them, so one may still be lower.", "The relaxed crystal is itself among the listed phases, one from the Materials Project, and the Materials Project or the COD lists a sample in its space group.", "The magnetic order is undecided, since the lowest states are too close to rank with confidence.", "The band gap is indirect, from the zone-boundary point k = (0.5, 0.5, −0.5) to the zone-boundary point k = (0.5, 0, 0). Both edges of the gap belong to the minority spin. The least direct gap within one spin lies at the zone-boundary point k = (0.5, 0, 0). Here k is in the reciprocal axes of the conventional cell."]}, "run_times": {"relaxation_and_ground_state": ["The learned potential PET-OMat, first guess at the structure, which DFT may not use (42 atoms): 18 s on 4 vCPUs (AMD EPYC).", "r²SCAN+rVV10 single point, 12 runs: from 11 s (84 atoms, 8 k-points, spin-polarised, light settings) to 38 s (84 atoms, 9 k-points, spin-polarised, light settings) on 16 vCPUs (Intel Xeon), summing to 4.4 min.", "r²SCAN+rVV10 relaxation, 5 runs (spin-polarised): from 37 s (42 atoms, 90 k-points, 2 steps) to 2.3 min (84 atoms, 45 k-points, 2 steps) on 16 vCPUs (Intel Xeon), summing to 7.6 min.", "r²SCAN+rVV10 single point with band energies, 3 runs (42 atoms, spin-polarised): from 33 s (18 k-points, bands at 18 k-points) to 1.7 min (90 k-points, bands at 64 k-points) on 16 vCPUs (Intel Xeon), summing to 3.4 min.", "r²SCAN+rVV10+SOC single point with band energies (42 atoms, 18 k-points, bands at 18 k-points): 80 s on 16 vCPUs (Intel Xeon).", "Together these used 4.5 vCPU-hours."]}}